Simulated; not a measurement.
{"material": "Pm-3n Nb₃Sn(100) on Pmmn Cu₃Ge(001)", "family": "joints between two conductors", "design": {"substrate": "Cu3Ge", "film": "Nb3Sn", "fit": 1}, "method": "One abrupt interface between two stoichiometric slabs in vacuum, at 0 K, with the film strained to the substrate. Indices are on the axes of each space group's standard setting. Each crystal was relaxed beforehand in r²SCAN+rVV10 in VASP. The learned potential PET-MAD ranked its faces and endings, and with D3 chose the arrangement, and but for magnetic metals and some other magnets set the film's thinning and inner displacements and each slab's far face, which DFT holds as they are. r²SCAN+rVV10 in our DFT code (PAW, 480 eV, dipole correction) relaxed up to 6 Å on each side of the interface, and the same atoms of each slab alone, for up to three pairs of endings. The values are those of the pair with the highest work of separation less the cost of its two cuts, which is the potential's less what the bare slabs gain in DFT.", "check_against_measurements": {"summary": "The works were compared with published values for 30 pairs. The 6 pairs of solid elements, whose values rest on estimated surface energies, were 0.27 J/m² off (root mean square), but the 24 of a metal on a carbide, nitride or boride, mostly measured as liquid drops and then raised by 28% (the median by which the solid metals' calculated surface energies exceed their liquids' measured surface tensions), were 1.3 J/m² too high on average, and their differences hardly beat predicting none (1.15 against 1.26 J/m²). The work functions of 41 faces, nearly all of elements, were 0.31 eV off, and 0.11 eV too low on average. Works between other compounds, and the distance, are unchecked. About a fifth of the library was added after this comparison: most of its magnets, ordered alloys and semimetals, every crystal of over 24 atoms, and those with Pr, Nd or a noble gas.", "properties": {"work of separation": {"bar": "missed, with an error in a change of 1.18 J/m², against a bar of 0.45 and 1.44 for predicting no change", "least_change_taken_as_resolved": "1.45 J/m²"}, "contact potential": {"bar": "missed, with an error in a change of 0.41 eV, against a bar of 0.30 and 0.82 for predicting no change", "least_change_taken_as_resolved": "0.45 eV"}}}, "warnings": ["Nothing tests how far the two crystals would react in time, or whether this interface could be grown. Other faces, endings or oxygen contents can give very different values."], "substrate": {"formula": "Cu3Ge", "space_group": "Pmmn", "lattice_lengths_A": [4.158, 5.218, 4.519], "face": "(001)", "cells_in_the_ending": 1, "outer_planes_before_relaxing": "CuGe, Cu₂ at 0.8 Å, Cu₂ at 2.3 Å, CuGe at 3.0 Å", "on_the_relaxed_bare_face": "each element's outermost atom lies at a depth of 0.0 Å for Ge and 0.1 Å for Cu", "bare_work_function_eV": 4.69}, "film": {"formula": "Nb3Sn", "space_group": "Pm-3n", "lattice_lengths_A": [5.291, 5.291, 5.291], "face": "(100)", "cells_in_the_ending": 1, "outer_planes_before_relaxing": "Nb, Nb₂Sn at 1.3 Å, Nb at 2.6 Å", "on_the_relaxed_bare_face": "each element's outermost atom lies at a depth of 0.0 Å for Nb and 1.0 Å for Sn", "note": "The lattice lengths are the unstrained crystal's, and the bare levels the strained film's.", "bare_work_function_eV": 3.63}, "fit": "3 cells of Nb₃Sn(100) on 4 of Cu₃Ge(001), with [010] along [010], in 86.8 Å² and 156 atoms; the film is strained by +4.8% and −1.4% in the plane and −1.0% along its normal", "values": {"work_of_separation_J_per_m2": 2.96, "shortest_distance_across_A": 2.48, "contact_potential_eV": -1.06}, "standard_errors": {"work_of_separation_J_per_m2": 0.06, "contact_potential_eV": 0.34, "shortest_distance_across_A": 0.05}, "definitions": {"work_of_separation_J_per_m2": "The energy to part the interface into two relaxed slabs, with the film still strained.", "shortest_distance_across_A": "The shortest distance between an atom of the substrate and one of the film.", "contact_potential_eV": "The film's work function less the substrate's, on the bare faces that join.", "standard_errors": "Rough allowances for tied endings, a field in a slab, charge in r²SCAN's bands or a semimetal's gap on the k-mesh. They aren't statistical, and leave out the method's own error."}, "search": ["the learned potential PET-MAD, with D3's dispersion, relaxed 32 placings of 4 pairs of endings, and has a work of separation of 3.23 J/m² for this one", "Cu₃Ge ends, before relaxing and in one cell of its face, in CuGe, Cu₂ at 0.8 Å, Cu₂ at 2.3 Å, CuGe at 3.0 Å", "Nb₃Sn ends, before relaxing and in one cell of its face, in Nb, Nb₂Sn at 1.3 Å, Nb at 2.6 Å"], "other_endings": ["in the same DFT with Nb₃Sn ending in Nb₂Sn, Nb at 1.3 Å, Nb₂Sn at 2.6 Å, which ranks 0.04 J/m² behind: contact potential −0.51 eV and work of separation 2.85 J/m², with a bare work function of 4.18 eV for Nb₃Sn and Nb–Ge nearest across (its joined cell's furthest atom, of Cu, moved 1.40 Å; less sure, for a rearranged joined cell)", "in the same DFT with Cu₃Ge ending in Cu₂, CuGe at 0.8 Å, CuGe at 2.3 Å and Nb₃Sn ending in Nb₂Sn, Nb at 1.3 Å, Nb₂Sn at 2.6 Å, which ranks 0.13 J/m² behind: contact potential −0.38 eV and work of separation 2.84 J/m², with a bare work function of 4.56 eV for Cu₃Ge, a bare work function of 4.18 eV for Nb₃Sn and Nb–Cu nearest across (its joined cell's furthest atom, of Cu, moved 1.39 Å; less sure, for a rearranged joined cell)", "another pair of endings ties with the first, in this ranking or in the potential's alone, so its values could have come first"], "bonding": "shortest distance across 2.48 Å (Nb–Ge, the film's atom first); contacts within 1.17 times their covalent radii and 0.7 Å of both atoms' shortest: Nb–Ge 13.8 per nm² at 2.48–3.12 Å, Nb–Cu 23.0 per nm² at 2.54–3.39 Å, Sn–Cu 4.6 per nm² at 2.74–3.07 Å", "structure": {"cell_A": [[0.0, 5.218, 0.0], [-16.63, 0.0, 0.0], [0.0, 0.0, 38.4]], "symbols": "Cu Ge Cu Cu Cu Cu Ge Cu Cu Ge Cu Cu Cu Cu Ge Cu Cu Ge Cu Cu Cu Cu Ge Cu Cu Ge Cu Cu Cu Cu Ge Cu Cu Ge Cu Cu Cu Cu Ge Cu Cu Ge Cu Cu Cu Cu Ge Cu Cu Ge Cu Cu Cu Cu Ge Cu Cu Ge Cu Cu Cu Cu Ge Cu Cu Ge Cu Cu Cu Cu Ge Cu Cu Ge Cu Cu Cu Cu Ge Cu Cu Ge Cu Cu Cu Cu Ge Cu Cu Ge Cu Cu Cu Cu Ge Cu Nb Nb Sn Nb Nb Nb Sn Nb Nb Nb Sn Nb Nb Nb Sn Nb Nb Nb Sn Nb Nb Nb Sn Nb Nb Nb Sn Nb Nb Nb Sn Nb Nb Nb Sn Nb Nb Nb Sn Nb Nb Nb Sn Nb Nb Nb Sn Nb Nb Nb Sn Nb Nb Nb Sn Nb Nb Nb Sn Nb", "substrate_atoms": 96, "positions_from_the_learned_potential_A": [[-10.39, 2.61, 6.8], [-10.39, 0.0, 6.7], [-12.47, 1.28, 7.38], [-12.47, 3.94, 7.38], [-10.39, 1.28, 8.93], [-10.39, 3.94, 8.93], [-12.47, 2.61, 9.59], [-12.47, 0.0, 9.64], [-10.39, 2.61, 11.11], [-10.39, 5.22, 11.19], [-12.47, 1.3, 11.87], [-12.47, 3.92, 11.87], [-10.39, 1.31, 13.34], [-10.39, 3.91, 13.34], [-12.47, 2.61, 14.06], [-12.47, 0.02, 14.1], [-10.39, 2.61, 15.57], [-10.39, 0.09, 15.56], [-12.5, 1.31, 16.45], [-12.45, 3.92, 16.32], [-10.42, 1.45, 17.86], [-10.37, 4.11, 17.63], [-12.65, 2.75, 18.69], [-12.4, 0.04, 18.79], [-6.24, 2.61, 6.8], [-6.24, 0.0, 6.7], [-8.32, 1.28, 7.38], [-8.32, 3.94, 7.38], [-6.24, 1.28, 8.93], [-6.24, 3.94, 8.93], [-8.31, 2.61, 9.59], [-8.32, 0.0, 9.64], [-6.24, 2.61, 11.11], [-6.24, 5.22, 11.19], [-8.32, 1.3, 11.87], [-8.32, 3.92, 11.87], [-6.24, 1.31, 13.34], [-6.24, 3.91, 13.34], [-8.31, 2.61, 14.06], [-8.32, 0.02, 14.09], [-6.25, 2.58, 15.59], [-6.26, 0.04, 15.55], [-8.3, 1.3, 16.49], [-8.33, 3.92, 16.3], [-6.22, 1.35, 18.02], [-6.27, 4.09, 17.63], [-8.11, 2.8, 18.7], [-8.44, 0.13, 18.84], [-2.08, 2.61, 6.8], [-2.08, 0.0, 6.7], [-4.16, 1.28, 7.38], [-4.16, 3.94, 7.38], [-2.08, 1.28, 8.93], [-2.08, 3.94, 8.93], [-4.16, 2.61, 9.59], [-4.16, 0.0, 9.64], [-2.08, 2.61, 11.11], [-2.08, 5.22, 11.19], [-4.16, 1.3, 11.87], [-4.16, 3.92, 11.87], [-2.08, 1.31, 13.34], [-2.08, 3.91, 13.34], [-4.16, 2.6, 14.06], [-4.16, 5.2, 14.1], [-2.08, 2.54, 15.6], [-2.08, 5.13, 15.59], [-4.18, 1.2, 16.32], [-4.14, 3.85, 16.35], [-2.06, 1.04, 17.81], [-2.07, 3.8, 17.91], [-3.9, 2.38, 18.43], [-4.08, 5.08, 18.65], [-14.55, 2.61, 6.8], [-14.55, 0.0, 6.7], [-16.63, 1.28, 7.38], [-0.0, 3.94, 7.38], [-14.55, 1.28, 8.93], [-14.55, 3.94, 8.93], [-16.63, 2.61, 9.59], [-0.0, 0.0, 9.64], [-14.55, 2.61, 11.11], [-14.55, 5.22, 11.19], [0.0, 1.3, 11.87], [0.0, 3.92, 11.87], [-14.55, 1.31, 13.34], [-14.55, 3.91, 13.34], [-16.63, 2.6, 14.05], [-0.0, 5.2, 14.1], [-14.54, 2.58, 15.57], [-14.53, 0.03, 15.56], [-16.6, 1.22, 16.31], [-0.02, 3.85, 16.33], [-14.56, 1.32, 17.99], [-14.51, 4.05, 17.62], [-0.22, 2.39, 18.43], [-0.05, 5.08, 18.66], [-7.61, 4.3, 31.39], [-7.6, 1.85, 31.39], [-4.83, 0.47, 31.7], [-4.82, 3.08, 30.38], [-6.21, 0.47, 29.02], [-3.44, 0.47, 29.02], [-7.59, 3.08, 28.87], [-4.82, 3.08, 27.72], [-7.6, 4.41, 26.36], [-7.59, 1.74, 26.36], [-4.82, 0.47, 26.36], [-4.77, 3.08, 25.01], [-6.19, 0.45, 23.75], [-3.44, 0.5, 23.69], [-7.57, 3.04, 23.83], [-4.85, 3.15, 22.46], [-7.77, 4.33, 21.32], [-7.6, 1.74, 21.2], [-4.82, 0.62, 21.1], [-5.63, 3.34, 19.97], [-2.06, 4.3, 31.39], [-2.06, 1.85, 31.39], [-15.91, 0.47, 31.7], [-15.91, 3.08, 30.38], [-0.66, 0.47, 29.02], [-14.52, 0.47, 29.02], [-2.05, 3.08, 28.87], [-15.91, 3.08, 27.72], [-2.05, 4.41, 26.36], [-2.05, 1.74, 26.36], [-15.91, 0.47, 26.36], [-15.96, 3.08, 25.01], [-0.66, 0.5, 23.69], [-14.54, 0.44, 23.75], [-2.05, 3.1, 23.58], [-15.88, 3.15, 22.46], [-2.05, 4.53, 20.91], [-2.06, 1.93, 20.65], [-15.91, 0.62, 21.1], [-15.11, 3.33, 19.97], [-13.15, 4.3, 31.39], [-13.15, 1.85, 31.39], [-10.37, 0.47, 31.7], [-10.37, 3.08, 30.38], [-11.75, 0.47, 29.02], [-8.98, 0.47, 29.02], [-13.14, 3.08, 28.87], [-10.37, 3.08, 27.72], [-13.14, 4.41, 26.36], [-13.14, 1.74, 26.36], [-10.36, 0.47, 26.36], [-10.36, 3.08, 25.06], [-11.76, 0.44, 23.77], [-8.97, 0.44, 23.76], [-13.16, 3.04, 23.83], [-10.36, 3.08, 22.53], [-12.96, 4.32, 21.32], [-13.13, 1.73, 21.21], [-10.37, 0.57, 21.08], [-10.38, 3.22, 19.99]], "relaxed_positions_A": [[-10.39, 2.61, 6.8], [-10.39, 0.0, 6.7], [-12.47, 1.28, 7.38], [-12.47, 3.94, 7.38], [-10.39, 1.28, 8.93], [-10.39, 3.94, 8.93], [-12.47, 2.61, 9.59], [-12.47, 0.0, 9.64], [-10.39, 2.61, 11.11], [-10.39, 5.22, 11.19], [-12.47, 1.3, 11.87], [-12.47, 3.92, 11.87], [-10.39, 1.31, 13.34], [-10.39, 3.91, 13.34], [-12.47, 2.62, 14.09], [-12.47, 0.02, 14.1], [-10.39, 2.62, 15.57], [-10.39, 0.09, 15.63], [-12.52, 1.29, 16.54], [-12.44, 3.91, 16.36], [-10.39, 1.45, 17.84], [-10.39, 4.08, 17.68], [-12.62, 2.72, 18.76], [-12.3, 0.07, 18.91], [-6.24, 2.61, 6.8], [-6.24, 0.0, 6.7], [-8.32, 1.28, 7.38], [-8.32, 3.94, 7.38], [-6.24, 1.28, 8.93], [-6.24, 3.94, 8.93], [-8.31, 2.61, 9.59], [-8.32, 0.0, 9.64], [-6.24, 2.61, 11.11], [-6.24, 5.22, 11.19], [-8.32, 1.3, 11.87], [-8.32, 3.92, 11.87], [-6.24, 1.31, 13.34], [-6.24, 3.91, 13.34], [-8.31, 2.62, 14.09], [-8.32, 0.02, 14.1], [-6.24, 2.57, 15.62], [-6.25, 0.03, 15.63], [-8.26, 1.3, 16.55], [-8.35, 3.91, 16.35], [-6.24, 1.26, 18.22], [-6.31, 4.02, 17.68], [-8.16, 2.73, 18.77], [-8.48, 0.07, 18.91], [-2.08, 2.61, 6.8], [-2.08, 0.0, 6.7], [-4.16, 1.28, 7.38], [-4.16, 3.94, 7.38], [-2.08, 1.28, 8.93], [-2.08, 3.94, 8.93], [-4.16, 2.61, 9.59], [-4.16, 0.0, 9.64], [-2.08, 2.61, 11.11], [-2.08, 5.22, 11.19], [-4.16, 1.3, 11.87], [-4.16, 3.92, 11.87], [-2.08, 1.31, 13.34], [-2.08, 3.91, 13.34], [-4.16, 2.59, 14.11], [-4.16, 5.2, 14.13], [-2.08, 2.54, 15.69], [-2.08, 5.15, 15.68], [-4.2, 1.22, 16.44], [-4.15, 3.85, 16.45], [-2.07, 1.06, 17.92], [-2.07, 3.81, 17.99], [-3.9, 2.38, 18.58], [-4.08, 5.09, 18.73], [-14.55, 2.61, 6.8], [-14.55, 0.0, 6.7], [-16.63, 1.28, 7.38], [-0.0, 3.94, 7.38], [-14.55, 1.28, 8.93], [-14.55, 3.94, 8.93], [-16.63, 2.61, 9.59], [-0.0, 0.0, 9.64], [-14.55, 2.61, 11.11], [-14.55, 5.22, 11.19], [0.0, 1.3, 11.87], [0.0, 3.92, 11.87], [-14.55, 1.31, 13.34], [-14.55, 3.91, 13.34], [-16.63, 2.59, 14.11], [0.0, 5.2, 14.13], [-14.54, 2.57, 15.61], [-14.54, 0.03, 15.63], [-16.58, 1.22, 16.44], [-0.0, 3.85, 16.44], [-14.54, 1.25, 18.21], [-14.48, 4.01, 17.67], [-0.24, 2.39, 18.59], [-0.06, 5.09, 18.73], [-7.62, 4.28, 31.51], [-7.62, 1.82, 31.51], [-4.84, 0.44, 31.82], [-4.83, 3.05, 30.5], [-6.22, 0.44, 29.13], [-3.45, 0.44, 29.14], [-7.61, 3.05, 28.99], [-4.83, 3.05, 27.84], [-7.61, 4.38, 26.48], [-7.6, 1.72, 26.48], [-4.83, 0.44, 26.48], [-4.82, 3.05, 25.12], [-6.2, 0.42, 23.87], [-3.45, 0.48, 23.83], [-7.6, 3.01, 23.92], [-4.84, 3.15, 22.56], [-7.77, 4.32, 21.42], [-7.6, 1.72, 21.27], [-4.84, 0.6, 21.25], [-5.65, 3.37, 20.05], [-2.07, 4.28, 31.51], [-2.07, 1.82, 31.51], [-15.93, 0.44, 31.82], [-15.92, 3.05, 30.5], [-0.68, 0.44, 29.13], [-14.54, 0.44, 29.14], [-2.06, 3.05, 28.99], [-15.92, 3.05, 27.84], [-2.06, 4.38, 26.48], [-2.06, 1.72, 26.48], [-15.92, 0.44, 26.48], [-15.94, 3.05, 25.12], [-0.68, 0.48, 23.83], [-14.56, 0.42, 23.87], [-2.06, 3.1, 23.74], [-15.92, 3.15, 22.57], [-2.07, 4.48, 21.0], [-2.07, 1.87, 20.94], [-15.92, 0.6, 21.25], [-15.12, 3.36, 20.05], [-13.16, 4.28, 31.51], [-13.16, 1.82, 31.51], [-10.38, 0.44, 31.82], [-10.38, 3.05, 30.5], [-11.76, 0.44, 29.13], [-8.99, 0.44, 29.14], [-13.15, 3.05, 28.99], [-10.38, 3.05, 27.84], [-13.15, 4.38, 26.48], [-13.15, 1.72, 26.48], [-10.38, 0.44, 26.48], [-10.38, 3.05, 25.19], [-11.76, 0.4, 23.9], [-9.0, 0.4, 23.9], [-13.16, 3.01, 23.92], [-10.38, 3.07, 22.63], [-12.99, 4.32, 21.42], [-13.16, 1.72, 21.27], [-10.38, 0.54, 21.25], [-10.39, 3.21, 20.07]], "largest_force_eV_per_A": 0.045}, "run_times": ["structure search with the learned potential PET-MAD and D3 (156 atoms): 302 s on 16 vCPUs (AMD EPYC).", "r²SCAN+rVV10 relaxation of a slab in our DFT code, 7 runs (60 to 156 atoms): 207 to 3,806 s each on 16 vCPUs (AMD EPYC, Intel Xeon).", "r²SCAN+rVV10 single point of a slab in our DFT code, 7 runs (60 to 156 atoms): 76 to 863 s each on 16 vCPUs (AMD EPYC, Intel Xeon)."]}